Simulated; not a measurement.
{"formula": "Mg2SiSe4", "space_group": "Pnma", "property": "point defect", "of": {"defect": "Eu on Mg's site", "site": ["Mg", "4c", 0.2318, 0.25, 0.4939]}, "method": {"name": "r²SCAN supercell at one k-point, searched from several starting structures in PBEsol, corrected for its size, and set against HSE06's band edges", "program": "VASP 6.6.1, with our DFT code for the band edges and the permittivity, and pydefect 0.10.1 for the correction", "known_error": "Levels of a 4f shell weren't checked against measurement, but in r²SCAN Eu's lay 1.1 and 2.9 eV nearer the valence band, in two crystals, than an empirical model of spectra puts them; formation energies were 0.5 eV off for Schottky and Frenkel pairs, nearly all in halides, and a like calculation of neutral oxygen vacancies was 0.8 eV off."}, "notes": ["Where Eu has a partly filled d or f shell, its levels are less sure, since r²SCAN misplaces such a shell. Spin–orbit coupling is left out, though it is strong in the f shell of Eu.", "The remaining notes are on the crystal's structure and ground state.", "The gap in r²SCAN is typically 20 to 30% too narrow, by our tests."], "caution": "Some of these results are doubtful; see the notes after them.", "values": {"host_band_gap_eV": 3.07, "stable_charges": [1, 0], "transition_levels": [{"charges": "+1/0", "above_valence_band_eV": 0.86, "below_conduction_band_eV": 2.21}], "formation_energy_with_fermi_level_at_valence_band_top_eV": {"+2": 0.49, "+1": -0.14, "0": 0.71, "-1": 4.27}, "formation_energy_with_fermi_level_in_mid_gap_eV": 0.71, "growth_for_these_energies": {"favours_the_defect": "most", "chemical_potentials_from_elements_at_0_K_eV": {"Eu": -4.79, "Mg": -2.91}, "in_equilibrium_with": ["solid MgSe from the Materials Project", "solid Eu₃Si₂Se₇ from our own calculations"]}, "unpaired_electrons": {"+1": 6, "0": 7}, "capture_of_a_carrier": {"charge_before": 1, "captures": "electron", "zero_phonon_line_eV": 2.21, "relaxation_energy_eV": 0.2, "mean_phonon_energy_meV": null, "huang_rhys_factor": null, "classical_barrier_to_nonradiative_capture_eV": null, "emission_peak_if_radiative_eV": 2.01, "emission_width_at_300_K_eV": 0.24}}, "structure": {"cell": {"a": 13.405, "b": 7.831, "c": 6.254}, "sites": [["Mg", "4a", 0, 0, 0], ["Mg", "4c", 0.2318, 0.25, 0.4939], ["Si", "4c", 0.4111, 0.25, 0.9045], ["Se", "4c", 0.0677, 0.25, 0.7431], ["Se", "4c", 0.4076, 0.25, 0.2646], ["Se", "8d", 0.1673, 0.5212, 0.2491]], "relaxed_in": "r²SCAN", "starting_structure": "a calculated one from the Materials Project"}, "ground_state": {"method": "r²SCAN", "program": "our DFT code", "energy_above_hull_meV_per_atom": 0, "magnetic_order": "none"}, "notes_on_the_results": {"notes": ["Charges from +3 to −1 were calculated, in a supercell of 56 atoms whose images lie 10.0 Å apart. There, at one mean-value k-point, away from Γ, VASP relaxed 16 defect structures with PBEsol, and then, with r²SCAN, the best at each charge that the defect held. A relaxation stops, often at its first step in the second functional, once it is predicted to gain under 4 meV more in the first or 8 meV in the second, and that gain is counted. One that runs out of steps may have up to 50 meV left. The size correction (after Kumagai and Oba) uses a static permittivity of 9.4 to 10.7 by axis. Of two sites it is on the one that is lowest at a charge of +1, by 0.02 eV in PBEsol. Its other charges were started only there, and on another site its levels may differ.", "Aligned by the mean electrostatic potential, HSE06's valence-band top lies 0.35 eV below r²SCAN's, and its conduction-band bottom 0.11 eV above r²SCAN's, whose gap is 2.61 eV with the supercell's settings. Unless it is said below, a deep level stays put while those edges move, so its depth changes by that edge's shift.", "No negative state was found to be stable in the gap (though the crossing (0/−1) lies only 0.49 eV inside the conduction band).", "At a charge of +1, with six unpaired electrons and 94% of the atoms' spin on one Eu, it has 6 Se at 2.87 to 2.94 Å, where Mg had 6 Se at 2.70 to 2.76 Å. At a charge of 0, with seven unpaired electrons and 98% of the atoms' spin on one Eu, it has 6 Se at 2.92 to 2.99 Å, where Mg had 6 Se at 2.70 to 2.76 Å.", "At a charge of +1 the defect can capture an electron from the conduction-band bottom, which frees 2.21 eV. The atoms then move, by 1.5 amu^½ Å in mass-weighted distance, and give 0.20 eV to phonons, so the emission peaks at 2.01 eV. Of that relaxation, 0.13 eV is the correction for the cell's size, mostly for the ions' polarisation beyond it. The motion and its forces are only those within the cell. They relax too little within the cell for the phonons' energy to be told from noise, but by a classical estimate the band is 0.24 eV wide at half its height at 300 K. As it came, that energy is 34 meV, for a Huang–Rhys factor of 5.8, which is only for information. The two states' parabolas cross 5.1 eV up, which is the classical barrier to capture without light. Any error in HSE06's gap passes into these energies. This isn't the light of a transition within Eu's own d or f shells, which wasn't calculated. With so little relaxation the barrier can't be told from noise either. In our tests in GaN, this method's emission peaks were 0.15 to 0.9 eV too low.", "With the Fermi level less than 0.14 eV above the valence-band top its energy is below zero, so it would form until it had pushed the Fermi level back.", "At a charge of +2 and −1, where it isn't stable, the last carriers may be the band's own, which only so small a cell holds near the defect. Each charge's spin was set by Hund's rule. Only the nearest neighbours are listed, so longer bonds may be left out. HSE06 often makes so wide a gap too narrow, by a few tenths of an eV or, in the widest, by over 2 eV, so levels may lie further from one edge or both than is given, and one just inside the true gap may be missed. The edges' error also passes into the formation energies of charged states, and of those with a shallow or localised carrier."]}, "run_times": {"this_property": ["Our DFT code, r²SCAN single point (28 atoms, 18 k-points): 23 s on 4 vCPUs (AMD EPYC).", "Our DFT code, HSE06 single point (28 atoms, 18 k-points): 1.9 min on 32 vCPUs (AMD EPYC).", "Our DFT code, r²SCAN single point with band energies (28 atoms, 32 k-points, bands at 4 k-points): 14 s on 16 vCPUs (AMD EPYC).", "Our DFT code, r²SCAN DFPT Γ-point phonons, permittivity and Born charges with their ground state (28 atoms, 24 k-points, further k-points of its own for the field's response): 3.7 min on 16 vCPUs (AMD EPYC).", "pydefect, finite-size charge corrections, 18 runs: 2 to 3 s each on 4 vCPUs, summing to 46 s.", "Its runs, timed or not, include those on the perfect crystal, and any on an element, but not those behind its hull of competing phases."]}}